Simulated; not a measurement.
{"formula": "C16H16FNO3", "space_group": "P2_1", "property": "refractive index and optical absorption", "method": {"name": "r²SCAN+rVV10 by independent particles, moved to HSE06's gap, without excitons, local fields, phonons or spin–orbit coupling", "program": "dft", "known_error": "In our tests on three crystals of molecules or rare-gas atoms the refractive index was 6 to 9% too high, partly because their relaxed cells are denser than the measured ones."}, "notes": ["Local fields, which are strong in a molecule or a molecular ion, would lower the index most along its bonds, and can halve the birefringence, though they hardly changed a carbonate's.", "The onsets rest on HSE06's gap, which is too narrow in such crystals, and leave out excitons, which lower a real edge and so take back much of that error, or reverse it. In our two tests, that gap lay 0.3 and 0.4 eV above the measured edge of absorption.", "The remaining notes are on the crystal's structure and ground state.", "In a crystal of molecules, the gap in r²SCAN+rVV10 was typically 35 to 45% narrower than by G₀W₀ in our tests."], "structure": {"cell": {"a": 7.173, "b": 7.89, "c": 12.489, "beta": 105.22}, "sites": [["C", "2a", 0.0157, 0, 0.2161], ["C", "2a", 0.0269, 0.0417, 0.8119], ["C", "2a", 0.053, 0.2174, 0.5573], ["C", "2a", 0.0582, 0.4781, 0.0154], ["C", "2a", 0.1028, 0.462, 0.131], ["C", "2a", 0.1218, 0.1291, 0.6572], ["C", "2a", 0.1779, 0.4042, 0.9571], ["C", "2a", 0.18, 0.2936, 0.505], ["C", "2a", 0.2663, 0.372, 0.1892], ["C", "2a", 0.3218, 0.1118, 0.7013], ["C", "2a", 0.3388, 0.3098, 0.0144], ["C", "2a", 0.376, 0.2758, 0.5527], ["C", "2a", 0.3831, 0.2948, 0.1305], ["C", "2a", 0.38, 0.809, 0.0474], ["C", "2a", 0.4195, 0.6621, 0.7085], ["C", "2a", 0.4504, 0.1846, 0.6491], ["H", "2a", -0.0075, 0.6348, 0.8048], ["H", "2a", 0.0183, 0.9831, 0.303], ["H", "2a", 0.0667, 0.0522, 0.0267], ["H", "2a", 0.102, 0.7289, 0.4771], ["H", "2a", 0.1298, 0.3671, 0.4294], ["H", "2a", 0.1477, 0.946, 0.2016], ["H", "2a", 0.1629, 0.0897, 0.865], ["H", "2a", 0.2976, 0.3629, 0.2786], ["H", "2a", 0.3014, 0.5713, 0.6917], ["H", "2a", 0.2794, 0.8104, 0.9648], ["H", "2a", 0.3182, 0.7353, 0.1032], ["H", "2a", 0.377, 0.0402, 0.777], ["H", "2a", 0.3784, 0.7759, 0.6581], ["H", "2a", 0.3945, 0.669, 0.3195], ["H", "2a", 0.4116, 0.9383, 0.0783], ["H", "2a", 0.4545, 0.1042, 0.3109], ["O", "2a", 0.1508, 0.4124, 0.846], ["O", "2a", 0.4446, 0.2248, 0.956], ["O", "2a", 0.4582, 0.7006, 0.8238], ["N", "2a", 0.0149, 0.558, 0.294], ["F", "2a", 0.5012, 0.3506, 0.5028]], "relaxed_in": "r²SCAN+rVV10", "starting_structure": "a measured one from the Crystallography Open Database"}, "values": {"refractive_index_at_long_wavelengths": 1.8, "electronic_permittivity": 3.25, "refractive_index_at_589_nm": 1.9, "refractive_index_at_589_nm_by_polarisation": {"along b": 1.69, "at 44° from a": 1.82, "at 28° from c": 2.16}, "birefringence_at_long_wavelengths": 0.357, "birefringence_at_589_nm": 0.474, "abbe_number": 9.1, "onset_of_direct_absorption_at_1_per_μm_eV": 3.46, "onset_above_band_gap_eV": 0.02, "onset_of_direct_absorption_at_10_per_μm_eV": 3.47, "direct_absorption_at_589_nm_per_μm": 0, "efficiency_of_an_ideal_solar_cell_0.5_μm_thick_by_direct_absorption_percent": 1.3}, "ground_state": {"method": "r²SCAN+rVV10", "program": "dft", "energy_above_hull_meV_per_atom": 277, "magnetic_order": "none"}, "notes_on_the_results": {"notes": ["Every transition is moved up by 0.76 eV, which makes the least direct gap 3.46 eV, as in HSE06. That is also its band gap, to within 0.02 eV.", "The transition across r²SCAN+rVV10's least direct gap, at Γ, is allowed: its Kane energy 2|p|²/m is 1.47 eV, as a mean over polarisations. That is summed over the 2 transitions within about 0.03 eV of the lowest.", "The polarisations' onsets lie close together: their spread, from where one reaches 1 per μm to where all do, is 0.05 eV.", "Up to 10 eV, the mean ε₂, smoothed by 0.1 eV, has 6 peaks, of which the lowest in energy and the most prominent are 8.6 at 3.6 eV, 1.5 at 4.9 eV, 4.2 at 5.9 eV and 2.1 at 6.8 eV.", "The remaining notes are on the crystal's structure and ground state.", "Its volume ends 8% smaller than in the measured structure from which it began. The calculation leaves out thermal and zero-point expansion."]}, "run_times": {"this_property": ["HSE06 single point with band energies (74 atoms, 16 k-points, bands at 4 k-points): 62 s on 32 vCPUs (Intel Xeon).", "r²SCAN+rVV10 single point with independent-particle optics (74 atoms, 30 k-points, 281 bands, k·p interpolation between the k-points): 1.7 min on 16 vCPUs (Intel Xeon).", "r²SCAN+rVV10 single point with independent-particle optics (74 atoms, 30 k-points, 1 k-point for the optics, 101 empty bands): 61 s on 16 vCPUs (Intel Xeon).", "Together these used 77 vCPU-minutes."]}}